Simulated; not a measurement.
{"formula": "AgMn(PO4)2", "space_group": "C2/m", "property": "magnetic ground state among collinear orders", "method": {"name": "r²SCAN+U (U = 1.7 eV on Mn)", "program": "dft", "known_error": "On oxides and halides with a U in our tests, it told rightly whether a magnet has a net moment or is an antiferromagnet in 158 of 184, missed measured ordered moments by 0.3 μB on average, and gave an order to 10 of 11 that really have none. Its competing phases and elements may have used any of our builds. Put on one zero, their energies agreed within 0.13 meV per atom in nine of ten, but about one magnetic run in fifty ended in another state."}, "notes": ["The moments are spins alone, and a site's is that within a sphere whose radius is about 0.4 of its atom's shortest bond.", "A label such as O2 counts that element's sites, in the structure's order."], "caution": "Some of these results are doubtful; see the notes after them.", "structure": {"cell": {"a": 7.857, "b": 5.169, "c": 6.829, "beta": 93.26}, "sites": [["Ag", "2a", 0, 0, 0], ["Mn", "2c", 0, 0, 0.5], ["P", "4i", 0.3451, 0, 0.2826], ["O", "4i", 0.2299, 0, 0.4546], ["O", "4i", 0.2585, 0, 0.0793], ["O", "8j", 0.0374, 0.2556, 0.7007]], "relaxed_in": "r²SCAN+U (U = 1.7 eV on Mn)", "starting_structure": "a calculated one, made by putting other elements into a structure from the Materials Project or the Crystallography Open Database and relaxing it with the learned potential PET-OMat"}, "values": {"magnetic_order": "antiferromagnetic", "kind_of_order_is_decided_in_this_method": true, "net_moment_μB_per_formula_unit": 0.0, "site_moments_μB": {"Ag": [0.48, -0.48], "Mn": [2.6, -2.6], "O2": [0.07, -0.07], "O3": [0.04, -0.04]}, "list_of_orders": [{"order": "the ground state's order (spins opposed in all of the Ag–Mn pairs at 3.41 Å and all of the Ag–Ag pairs at 4.71 Å)", "energy_meV_per_magnetic_atom": -33}, {"order": "spins opposed in all of the Ag–Mn pairs at 3.41 Å and half of the Ag–Ag pairs at 4.71 Å", "energy_meV_per_magnetic_atom": -28}, {"order": "Ag opposed to Mn (spins opposed in all of the Ag–Mn pairs at 3.41 Å and none of the Ag–Ag pairs at 4.71 Å)", "energy_meV_per_magnetic_atom": -17.8}, {"order": "parallel spins", "energy_meV_per_magnetic_atom": 0}]}, "ground_state": {"method": "r²SCAN+U", "program": "dft", "energy_above_hull_meV_per_atom": 16}, "notes_on_the_results": {"notes": ["By their coarse meshes of k-points, the list's energies can be several meV off.", "In a separate calculation of its elastic constants at 0 K, a strain lowered the structure's energy, so it came out mechanically unstable. These values are for it undistorted.", "Spins are opposed in all of the Ag–Mn pairs at 3.41 Å and in all of the Ag–Ag pairs at 4.70 Å. The spins form alternating (1 0 −1) layers, 2.6 Å apart.", "This is the lowest state found from 14 collinear starts. The list's distances and energies, per Ag or Mn atom, are from rougher runs with fewer k-points, on the structure relaxed from parallel spins. With the two compared states relaxed and with the full k-points, this state lies 34 meV per Ag or Mn atom below parallel spins. The list leaves out further states, from −15.5 up.", "The electrons with a U may settle in several states, and this is the lowest that a search found in this cell.", "The crystal has moments on Ag, which has no U, and in our tests on such compounds the gap in r²SCAN+U was typically a third of HSE06's."]}}